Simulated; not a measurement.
{"formula": "CeAgGe", "space_group": "P6_3mc", "property": "orbital make-up of the electronic states", "method": {"name": "r²SCAN, with Löwdin's projections of the states", "program": "our DFT code", "known_error": "In our tests on 61 crystals, our DFT code and VASP agreed within 0.05 eV on a centre and 1 point on a share nine times in ten, but another choice of orbitals often changes a share by 10 to 60% of itself, and typically moves a centre by 0.1 eV, or by 0.3 for an early metal's d and 0.7 for a metal's p."}, "notes": ["Our DFT code projects the states on free atoms' orbitals, made orthogonal by Löwdin's method, and our own script averages over energy, so counts and shares are approximate.", "A shell's centre is the mean energy of the middle 80% of its filled states, over all its element's atoms, and its marks are the means around their 10% and 90% points. Its count includes its share of the bonds, so a formally empty shell has one too.", "Energies are from the valence-band top, and states are counted down to −12 eV, or −17 for Ce 5d, Ge 4s and Ge 4p. A shell may have gaps between its marks, so its centre is a mean and needn't be a level. Weight in a distant band can pull a mark far out, and the centre too.", "The shares of the highest filled and the lowest empty state are means over any states that are degenerate with them. Those within 0.3 eV can differ, since a flatter band nearby can outweigh that state.", "The rest of the states lies in shells that aren't named, such as most elements' outer s, or in no orbital, as between the atoms. Most metals' empty p shells aren't projected on, so their neighbours' counts and shares take in part of that weight.", "The d shell of Ce is wide enough to take in part of the neighbours' states, so its weight in the filled states can be too high.", "These states are calculated without spin–orbit coupling, which would split Ce 4f.", "The remaining notes are on the crystal's structure and ground state.", "r²SCAN leaves the 4f electron of trivalent Ce at the Fermi level, which can make an insulator a metal. A partly filled 4f shell has several states in r²SCAN, and a calculation can end in one that is up to 0.1 eV per atom above the lowest.", "In our tests on intermetallic compounds and pnictides of trivalent Ce, HSE06 closed so narrow a gap in about half, and widened it in most others. So the gap in r²SCAN can be too wide as well as too narrow, and the crystal may be a metal.", "r²SCAN can choose the wrong magnetic order, or give one to a crystal that really has none."], "values": {"filled_shells": {"Ce 5d": {"electrons_per_atom": 2.1, "centre_eV": -2.55, "lower_mark_eV": -7.3, "upper_mark_eV": -0.7}, "Ce 4f": {"electrons_per_atom": 1.2, "centre_eV": -0.51, "lower_mark_eV": -1.5, "upper_mark_eV": -0.3}, "Ag 4d": {"electrons_per_atom": 9.7, "centre_eV": -5.4, "lower_mark_eV": -5.8, "upper_mark_eV": -4.6}, "Ge 4s": {"electrons_per_atom": 1.4, "centre_eV": -8.55, "lower_mark_eV": -9.1, "upper_mark_eV": -4.6}, "Ge 4p": {"electrons_per_atom": 3.2, "centre_eV": -2.14, "lower_mark_eV": -5.2, "upper_mark_eV": -0.9}}, "shares_within_0.3_eV_of_the_valence_band_top_percent": {"Ce 4f": 59, "Ce 5d": 27, "Ge 4p": 9, "Ag 4d": 3, "the rest": 2}, "shares_within_0.3_eV_of_the_conduction_band_bottom_percent": {"Ce 5d": 56, "Ce 4f": 23, "Ge 4p": 10, "Ag 4d": 5, "the rest": 6}, "shares_of_the_highest_filled_state_percent": {"Ce 4f": 56, "Ge 4p": 32, "Ag 4d": 4, "Ce 5d": 4, "the rest": 3}, "shares_of_the_lowest_empty_state_percent": {"Ce 5d": 51, "Ge 4p": 21, "Ce 4f": 12, "Ag 4d": 7, "the rest": 9}}, "structure": {"cell": {"a": 4.55, "c": 7.745}, "sites": [["Ce", "2a", 0, 0, 0], ["Ag", "2b", "1/3", "2/3", 0.2291], ["Ge", "2b", "1/3", "2/3", 0.7869]], "relaxed_in": "r²SCAN", "starting_structure": "a measured one from the Crystallography Open Database"}, "ground_state": {"method": "r²SCAN", "program": "our DFT code", "energy_above_hull_meV_per_atom": 0, "magnetic_order": "antiferromagnetic"}, "run_times": {"this_property": ["Our DFT code, r²SCAN single point with density of states (12 atoms, 112 k-points, 588-point k-mesh for the density of states, spin-polarised): 74 s on 16 vCPUs (AMD EPYC)."]}}